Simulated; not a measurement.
{"formula": "SrCaAu2P2", "space_group": "P-3m1", "property": "orbital make-up of the electronic states", "method": {"name": "r²SCAN, with Löwdin's projections of the states", "program": "our DFT code", "known_error": "In our tests on 61 crystals, our DFT code and VASP agreed within 0.05 eV on a centre and 1 point on a share nine times in ten, but another choice of orbitals often changes a share by 10 to 60% of itself, and typically moves a centre by 0.1 eV, or by 0.3 for an early metal's d and 0.7 for a metal's p."}, "notes": ["Our DFT code projects the states on free atoms' orbitals, made orthogonal by Löwdin's method, and our own script averages over energy, so counts and shares are approximate.", "A shell's centre is the mean energy of the middle 80% of its filled states, over all its element's atoms, and its marks are the means around their 10% and 90% points. Its count includes its share of the bonds, so a formally empty shell has one too.", "Energies are from the Fermi level, and states are counted down to −12 eV, or −17 for P 3p. A shell may have gaps between its marks, so its centre is a mean and needn't be a level. Weight in a distant band can pull a mark far out, and the centre too.", "Densities of states are of both spins, and are converged to about 5%, except beside narrow peaks and in dips. Those at the Fermi level are averaged over about 0.1 eV, so beside a steep edge they take in its tail.", "The rest of the states lies in shells that aren't named, such as most elements' outer s, or in no orbital, as between the atoms. Most metals' empty p shells aren't projected on, so their neighbours' counts and shares take in part of that weight.", "The empty d shells of Sr and Ca are projected on for the shares, and not for the counts.", "The d shells of Sr and Ca are wide enough to take in part of the neighbours' states, so their weight at the Fermi level can be too high.", "These states are calculated without spin–orbit coupling, which would split Au 5d."], "values": {"filled_shells": {"Au 5d": {"electrons_per_atom": 9.7, "centre_eV": -5.83, "lower_mark_eV": -7.0, "upper_mark_eV": -4.0}, "P 3p": {"electrons_per_atom": 4.5, "centre_eV": -3.84, "lower_mark_eV": -7.1, "upper_mark_eV": -1.7}}, "states_at_the_fermi_level_per_eV_per_atom": 0.045, "mean_states_per_eV_per_atom_in_ranges_from_the_fermi_level": {"−1.5 to 0 eV": 0.094, "−0.3 to 0 eV": 0.026, "0 to 0.3 eV": 0.19, "0 to 1.5 eV": 0.43}, "shares_at_the_fermi_level_percent": {"Sr 4d": 27, "P 3p": 25, "Ca 3d": 15, "Au 5d": 9, "the rest": 25}, "states_at_the_fermi_level_per_eV_per_atom_of_its_element": {"Sr 4d": 0.074, "Ca 3d": 0.039, "Au 5d": 0.011, "P 3p": 0.034}}, "structure": {"cell": {"a": 4.303, "c": 8.201}, "sites": [["Sr", "1a", 0, 0, 0], ["Ca", "1b", 0, 0, 0.5], ["Au", "2d", "1/3", "2/3", 0.265], ["P", "2d", "1/3", "2/3", 0.7414]], "relaxed_in": "r²SCAN", "starting_structure": "a calculated one from the Open Quantum Materials Database"}, "ground_state": {"method": "r²SCAN", "program": "our DFT code", "energy_above_hull_meV_per_atom": 0, "magnetic_order": "none"}, "notes_on_the_results": {"notes": ["Within 1.5 eV of the Fermi level the density of states, per eV and atom and averaged over about 0.1 eV, is highest (0.67) at +0.65 eV. It stays above half of that from +0.28 to +1.23 eV. Within 1.5 eV of the Fermi level it is lowest (0.022) at −0.05 eV."]}, "run_times": {"this_property": ["Our DFT code, r²SCAN single point with density of states, 2 runs (6 atoms, 500 k-points, 2,592-point k-mesh for the density of states): 9 to 11 s each on 16 vCPUs (AMD EPYC).", "Of these, the runs added for the analysis of the shells (methods run: r²SCAN) used 2.4 vCPU-minutes.", "Of these, the runs added for the analysis of the Fermi level (methods run: r²SCAN) used 2.9 vCPU-minutes.", "A calculation may also rest on runs that weren't added for it."]}}